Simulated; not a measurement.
{"formula": "Cs2KUTe4", "space_group": "P2/m", "property": "relaxed structure and formation energy", "method": {"name": "r²SCAN+rVV10", "program": "dft", "known_error": "On compounds of Pa to Cm in our tests, with or without rVV10, it missed over 50 measured formation enthalpies by 0.07 to 0.08 eV per atom and 147 volumes by 2.2% on average. Its competing phases and elements may have used any of our builds. Put on one zero, their energies agreed within 0.13 meV per atom in nine of ten, but about one magnetic run in fifty ended in another state."}, "notes": ["A learned potential took the relaxation's first steps, and DFT finished it. No distortion of lower symmetry was looked for, except any that an order of spins or orbitals brings, so the crystal may be unstable against one.", "The values with spin–orbit coupling rest on a further run, with no atom moved and the spins started along c. All the others leave it out. With Pa to Cm we haven't tested the coupling's effect on the formation energy against measurement, and it can differ much between functionals and between programs.", "The hull is built from a list of measured and predicted phases of these elements, in the same method. Most of those were relaxed by a learned potential and then loosely by DFT, which in a few left the potential's cell as it was.", "In our tests the cohesive energies of Th to Cm missed by up to 1 eV per atom.", "A label such as Cs1 counts that element's sites, in the structure's order.", "The formation energy is relative to bcc Cs, bcc K, α-U and trigonal Te.", "Our list of phases has no other structure of this formula, so none was compared.", "A partly filled 5f shell has several states in r²SCAN, and a calculation can end in one that is up to 0.1 eV per atom above the lowest, with another gap and another ranking of the magnetic orders.", "The moments on uranium are the spins alone, without the orbital moment, which opposes the spin and is usually as large or larger. The real moments on uranium, and their order, may be quite different, or they may vanish.", "Uranium has no stable isotope, so this crystal is radioactive.", "Its gap is called direct or indirect in the zone of the magnetic cell, which is twice as large as the crystal's primitive cell and folds its bands.", "r²SCAN+rVV10 can choose the wrong magnetic order, or give one to a crystal that really has none."], "caution": "Some of these results are doubtful; see the notes after them.", "structure": {"cell": {"a": 8.446, "b": 4.671, "c": 9.088, "beta": 106.57}, "sites": [["Cs", "1a", 0, 0, 0], ["Cs", "1e", 0.5, 0.5, 0], ["K", "1f", 0, 0.5, 0.5], ["U", "1g", 0.5, 0, 0.5], ["Te", "2m", 0.2789, 0, 0.6959], ["Te", "2n", 0.3013, 0.5, 0.3129]], "relaxed_in": "r²SCAN+rVV10", "before_relaxation": {"source": "a calculated one from the Alexandria database", "space_group": "P2/m", "cell": {"a": 8.648, "b": 4.722, "c": 9.163, "beta": 106.94}, "sites": [["Cs", "1a", 0, 0, 0], ["Cs", "1e", 0.5, 0.5, 0], ["K", "1f", 0, 0.5, 0.5], ["U", "1g", 0.5, 0, 0.5], ["Te", "2m", 0.2837, 0, 0.6931], ["Te", "2n", 0.3058, 0.5, 0.315]]}}, "values": {"formation_energy_eV_per_atom": -1.134, "energy_above_hull_meV_per_atom": 68, "cohesive_energy_eV_per_atom": 3.45, "band_gap_eV": 0.35, "gap_is_direct": false, "least_direct_gap_eV": 0.52, "density_g_per_cm3": 5.09, "volume_Å3_per_atom": 42.95, "magnetic_order": "antiferromagnetic", "kind_of_order_is_decided_in_this_method": true, "net_moment_μB_per_formula_unit": 0.0, "formation_energy_with_spin_orbit_eV_per_atom": -1.149, "band_gap_with_spin_orbit_eV": 0.29, "dimensions_of_bonding": 3, "is_polar": false, "nearest_neighbours_Å": {"U–Te": 2.92, "K–Te": 3.43, "Cs–Te": 3.69}, "neighbours": {"Cs1": "6 Te (4 at 3.99 and 2 at 4.11 Å) [CsTe₆ octahedron, angles 72 to 108°]", "Cs2": "6 Te at 3.69 Å", "K": "6 Te (4 at 3.43 and 2 at 3.44 Å) [KTe₆ octahedron, angles 76 to 104°]", "U": "6 Te (2 at 2.92 and 4 at 3.09 Å) [UTe₆ octahedron, angles 82 to 98°]", "Te1": "1 U at 2.92 Å, 2 K at 3.43 Å and 3 Cs (2 at 3.69 and 1 at 4.11 Å)", "Te2": "2 U at 3.09 Å (98° apart), 1 K at 3.44 Å and 3 Cs (1 at 3.69 and 2 at 3.99 Å)"}, "lowest_mixture_of_other_formulas": [{"formula": "Cs2UTe3", "space_group": "P2_1/c", "share_of_atoms": 0.375, "formation_energy_eV_per_atom": -1.241, "structure_is_by_analogy": true}, {"formula": "K2UTe3", "space_group": "C2/m", "share_of_atoms": 0.375, "formation_energy_eV_per_atom": -1.228, "structure_is_from": "the Materials Project"}, {"formula": "Cs2Te2", "space_group": "Pbam", "share_of_atoms": 0.25, "formation_energy_eV_per_atom": -1.103, "structure_is_from": "the Materials Project"}], "energy_above_that_mixture_meV_per_atom": 68}, "notes_on_the_results": {"notes": ["Through its 6 Te, U shares edges with 2 U. That count leaves out Cs and K.", "Spin–orbit coupling changes the gap by at most a third, and on average narrows the direct gaps by under a third of the least one, so the bands are taken not to be inverted by it.", "In r²SCAN+rVV10, a gap as narrow as this crystal's is often half the real one, or less."]}, "run_times": {"relaxation_and_ground_state": ["The learned potential PET-OMat, first guess at the structure, which DFT may not use (8 atoms): 9 s on 4 vCPUs (AMD EPYC).", "r²SCAN+rVV10 single point, 2 runs (8 atoms): 18 s (32 k-points, spin-polarised) and 21 s (100 k-points, light settings) on 4 vCPUs.", "r²SCAN+rVV10 single point, 13 runs (spin-polarised): from 5 s (8 atoms, 100 k-points, light settings) to 27 s (16 atoms, 60 k-points, light settings) on 16 vCPUs, summing to 3.2 min.", "r²SCAN+rVV10 relaxation, 4 runs (spin-polarised): from 2.4 min (8 atoms, 270 k-points, 2 steps) to 5.6 min (16 atoms, 150 k-points, 4 steps) on 16 vCPUs (Intel Xeon), summing to 13 min.", "r²SCAN+rVV10 single point with band energies, 3 runs (16 atoms, spin-polarised): from 22 s (3×3×3 k-mesh, bands at 12 k-points) to 61 s (150 k-points, bands at 16 k-points) on 16 vCPUs, summing to 2.1 min.", "r²SCAN+rVV10+SOC single point with band energies, 2 runs (16 atoms, 3×3×3 k-mesh): 29 s (bands at 12 k-points) and 29 s (with a search for the band edges over many further k-points) on 16 vCPUs (AMD EPYC).", "Together these used 5.1 vCPU-hours."]}}